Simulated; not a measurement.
{"formula": "Ba6Sb3O2", "space_group": "I4/mmm", "property": "orbital make-up of the electronic states", "method": {"name": "r²SCAN+rVV10, with Löwdin's projections of the states", "program": "our DFT code", "known_error": "In our tests on 61 crystals, our DFT code and VASP agreed within 0.05 eV on a centre and 1 point on a share nine times in ten, but another choice of orbitals often changes a share by 10 to 60% of itself, and typically moves a centre by 0.1 eV, or by 0.3 for an early metal's d and 0.7 for a metal's p."}, "notes": ["Our DFT code projects the states on free atoms' orbitals, made orthogonal by Löwdin's method, and our own script averages over energy, so counts and shares are approximate.", "A shell's centre is the mean energy of the middle 80% of its filled states, over all its element's atoms, and its marks are the means around their 10% and 90% points. Its count includes its share of the bonds, so a formally empty shell has one too.", "What a shell has below the lowest energy that is counted, as in the 2s bands of N, O and F, is left out, so its count can be short.", "Energies are from the Fermi level, and states are counted down to −12 eV, or −17 for Ba 5p and Sb 5s. A shell may have gaps between its marks, so its centre is a mean and needn't be a level. Weight in a distant band can pull a mark far out, and the centre too.", "Densities of states are of both spins, and are converged to about 5%, except beside narrow peaks and in dips. Those at the Fermi level are averaged over about 0.1 eV, so beside a steep edge they take in its tail.", "The rest of the states lies in shells that aren't named, such as most elements' outer s, or in no orbital, as between the atoms. Most metals' empty p shells aren't projected on, so their neighbours' counts and shares take in part of that weight.", "The empty d shell of Ba is projected on for the shares, and not for the counts.", "The d shell of Ba is wide enough to take in part of the neighbours' states, so its weight at the Fermi level can be too high.", "These states are calculated without spin–orbit coupling, which would split Ba 5p and Sb 5p."], "values": {"filled_shells": {"Ba 5p": {"electrons_per_atom": 5.9, "centre_eV": -12.68, "lower_mark_eV": -13.2, "upper_mark_eV": -12.2}, "Sb 5s": {"electrons_per_atom": 1.8, "centre_eV": -7.53, "lower_mark_eV": -7.8, "upper_mark_eV": -7.4}, "Sb 5p": {"electrons_per_atom": 4.7, "centre_eV": -0.61, "lower_mark_eV": -1.3, "upper_mark_eV": -0.1}, "O 2p": {"electrons_per_atom": 5.3, "centre_eV": -2.12, "lower_mark_eV": -2.6, "upper_mark_eV": -1.6}}, "states_at_the_fermi_level_per_eV_per_atom": 0.57, "mean_states_per_eV_per_atom_in_ranges_from_the_fermi_level": {"−1.5 to 0 eV": 1.01, "−0.3 to 0 eV": 1.22, "0 to 0.3 eV": 0.3, "0 to 1.5 eV": 0.061}, "shares_at_the_fermi_level_percent": {"Sb 5p": 76, "Ba 5d": 17, "O 2p": 2, "the rest": 5}, "states_at_the_fermi_level_per_eV_per_atom_of_its_element": {"Ba 5d": 0.18, "Sb 5s": 0.003, "Sb 5p": 1.58, "O 2p": 0.055}}, "structure": {"cell": {"a": 5.273, "c": 27.961}, "sites": [["Ba", "4e", 0, 0, 0.3044], ["Ba", "8g", 0, 0.5, 0.0852], ["Sb", "2a", 0, 0, 0], ["Sb", "4e", 0, 0, 0.1744], ["O", "4e", 0, 0, 0.3947]], "relaxed_in": "r²SCAN+rVV10", "starting_structure": "a calculated one from the Alexandria database"}, "ground_state": {"method": "r²SCAN+rVV10", "program": "our DFT code", "energy_above_hull_meV_per_atom": 56, "magnetic_order": "none"}, "notes_on_the_results": {"notes": ["Within 1.5 eV of the Fermi level the density of states, per eV and atom and averaged over about 0.1 eV, is highest (1.60) at −0.45 eV. It stays above half of that from −1.18 to −0.03 eV. Unaveraged, it is under 0.002, as in a gap or a very light band, from about +0.34 to +1.54 eV."]}, "run_times": {"this_property": ["Our DFT code, r²SCAN+rVV10 single point with density of states, 2 runs (11 atoms, 7×7×7 k-mesh, 13×13×13 k-mesh for the density of states): 40 to 50 s each on 16 vCPUs (AMD EPYC).", "Of these, the runs added for the analysis of the shells (methods run: r²SCAN+rVV10) used 13 vCPU-minutes.", "Of these, the runs added for the analysis of the Fermi level (methods run: r²SCAN+rVV10) used 11 vCPU-minutes.", "A calculation may also rest on runs that weren't added for it."]}}